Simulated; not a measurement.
{"material": "amorphous Ta₀.₈Ba₀.₂O₂.₂ on 4H-SiC", "family": "amorphous insulators on GaN and silicon carbide", "design": {"channel": "4H-SiC", "host": "Ta", "guest": "Ba", "share": 0.2, "nitrogen": 0}, "what": "one periodic stack of amorphous Ta₀.₈Ba₀.₂O₂.₂ and 4H-SiC(0001), with two interfaces", "formula": "Ba6Ta24C120H24O78Si120", "method": "Quenched from the melt with the learned potential PET-MAD, and partly relaxed in r²SCAN with the channel's inner planes held. The barriers use this stack's line-up, HSE06 edges for the channel, and dielectric-dependent PBE0 edges for the vibrating glass. The channel is two mirrored halves, whose backs are capped with hydrogen and face each other across a gap.", "check_against_measurements": {"summary": "Barriers for holes were compared with 18 photoemission values from three groups, mostly of simple oxides on GaN. A change of insulator within one group's values was 0.63 eV off, against 1.03 eV for predicting no change, but among the metal oxides alone it was hardly better than predicting no change. Barriers for electrons failed the same check (1.6 eV off, no better than no change), and oxynitrides, the interface's own dipole and the other properties are unchecked.", "properties": {"barrier for holes": {"bar": "missed, with an error in a change of 0.63 eV, where 0.5 was allowed and predicting no change gives 1.03", "least_change_taken_as_resolved": "0.65 eV"}}, "failed": {"barrier for electrons": "an error in a change of 1.63 eV, against a bar of 0.50 and 1.60 for predicting no change"}}, "known_limit": "Against 12 measured cases on GaN and SiC, ten of this method's conduction edges were within about 0.8 eV, as often high as low. MgO's was about 3 eV too low, and that of an oxide of Al and Ti 1.5 eV too high. So a change in the barrier for electrons between insulators was no better than predicting none.", "caveats": ["By our own rule, a cell is partly crystallised if its cations' strongest Bragg peak is over half a perfect crystal's. Glassy ones have 0.15 to 0.4 of it, and some lie between.", "The hybrid's gaps of these glasses can miss those of real films by about 2 eV either way. Silica's is 9.9 eV against a measured 8.9 (Afanas'ev and Stesmans, 2000), and MgO's barriers on GaN are 2.3 eV for holes and 0.1 for electrons, against a measured 1.2 and 2.8 (Supardan and colleagues, 2019)."], "quench_ps": 13.8, "partly_crystallised": false, "strongest_bragg_peak_of_the_cations": 0.208, "barriers_ev": {"electrons": -0.252, "holes": 2.816}, "r2scan_gap_at_one_k_point_ev": 1.899, "largest_force_left_ev_angstrom": 0.254, "structure_from_learned_potential": {"lattice_angstrom": [[9.228, 5.328, 0.0], [-9.228, 5.328, 0.0], [0.0, 0.0, 47.366]], "sites_fractional": [["Si", 0.0033, 0.5065, 0.5783], ["Si", 0.1672, 0.8383, 0.5781], ["Si", 0.0007, 0.0058, 0.5777], ["Si", 0.1691, 0.334, 0.5786], ["Si", 0.3323, 0.6686, 0.5805], ["Si", 0.3383, 0.1721, 0.578], ["Si", 0.5005, 0.5055, 0.5808], ["Si", 0.6644, 0.838, 0.5769], ["Si", 0.4938, 0.0017, 0.5797], ["Si", 0.6697, 0.3369, 0.5802], ["Si", 0.8328, 0.6754, 0.5798], ["Si", 0.8303, 0.1682, 0.5777], ["C", 0.1669, 0.6708, 0.5655], ["C", 0.3322, 0.003, 0.5643], ["C", 0.1684, 0.1685, 0.5649], ["C", 0.3331, 0.502, 0.5659], ["C", 0.498, 0.8368, 0.5658], ["C", 0.5048, 0.3395, 0.5661], ["C", 0.667, 0.6715, 0.5655], ["C", 0.8334, 0.0041, 0.5646], ["C", 0.6639, 0.1685, 0.5658], ["C", 0.8345, 0.5068, 0.5667], ["C", 0.9991, 0.8372, 0.5656], ["C", 0.0005, 0.3363, 0.5658], ["Si", 0.1669, 0.6673, 0.5257], ["Si", 0.3334, 0.0005, 0.5252], ["Si", 0.1672, 0.1669, 0.5253], ["Si", 0.3334, 0.5003, 0.5261], ["Si", 0.4991, 0.8338, 0.5258], ["Si", 0.5012, 0.3346, 0.5261], ["Si", 0.6665, 0.6669, 0.5257], ["Si", 0.8333, 0.0007, 0.525], ["Si", 0.6654, 0.1667, 0.5258], ["Si", 0.8332, 0.5015, 0.5261], ["Si", 0.9996, 0.8337, 0.5255], ["Si", 0.0005, 0.3341, 0.5256], ["C", 0.1667, 0.5, 0.5122], ["C", 0.3333, 0.8333, 0.5122], ["C", 0.1667, 1.0, 0.5122], ["C", 0.3333, 0.3333, 0.5122], ["C", 0.5, 0.6667, 0.5122], ["C", 0.5, 0.1667, 0.5122], ["C", 0.6667, 0.5, 0.5122], ["C", 0.8333, 0.8333, 0.5122], ["C", 0.6667, 1.0, 0.5122], ["C", 0.8333, 0.3333, 0.5122], ["C", 0.0, 0.6667, 0.5122], ["C", 0.0, 0.1667, 0.5122], ["Si", 0.1667, 0.5, 0.4723], ["Si", 0.3333, 0.8333, 0.4723], ["Si", 0.1667, 1.0, 0.4723], ["Si", 0.3333, 0.3333, 0.4723], ["Si", 0.5, 0.6667, 0.4723], ["Si", 0.5, 0.1667, 0.4723], ["Si", 0.6667, 0.5, 0.4723], ["Si", 0.8333, 0.8333, 0.4723], ["Si", 0.6667, 1.0, 0.4723], ["Si", 0.8333, 0.3333, 0.4723], ["Si", 0.0, 0.6667, 0.4723], ["Si", 0.0, 0.1667, 0.4723], ["C", 0.1667, 0.6667, 0.4589], ["C", 0.3333, 0.0, 0.4589], ["C", 0.1667, 0.1667, 0.4589], ["C", 0.3333, 0.5, 0.4589], ["C", 0.5, 0.8333, 0.4589], ["C", 0.5, 0.3333, 0.4589], ["C", 0.6667, 0.6667, 0.4589], ["C", 0.8333, 0.0, 0.4589], ["C", 0.6667, 0.1667, 0.4589], ["C", 0.8333, 0.5, 0.4589], ["C", 0.0, 0.8333, 0.4589], ["C", 0.0, 0.3333, 0.4589], ["Si", 0.1667, 0.6667, 0.4191], ["Si", 0.3333, 0.0, 0.4191], ["Si", 0.1667, 0.1667, 0.4191], ["Si", 0.3333, 0.5, 0.4191], ["Si", 0.5, 0.8333, 0.4191], ["Si", 0.5, 0.3333, 0.4191], ["Si", 0.6667, 0.6667, 0.4191], ["Si", 0.8333, 0.0, 0.4191], ["Si", 0.6667, 0.1667, 0.4191], ["Si", 0.8333, 0.5, 0.4191], ["Si", 0.0, 0.8333, 0.4191], ["Si", 0.0, 0.3333, 0.4191], ["C", 1.0, 0.5, 0.4059], ["C", 0.1667, 0.8333, 0.4059], ["C", 0.0, 0.0, 0.4059], ["C", 0.1667, 0.3333, 0.4059], ["C", 0.3333, 0.6667, 0.4059], ["C", 0.3333, 0.1667, 0.4059], ["C", 0.5, 0.5, 0.4059], ["C", 0.6667, 0.8333, 0.4059], ["C", 0.5, 1.0, 0.4059], ["C", 0.6667, 0.3333, 0.4059], ["C", 0.8333, 0.6667, 0.4059], ["C", 0.8333, 0.1667, 0.4059], ["Si", 1.0, 0.5, 0.3659], ["Si", 0.1667, 0.8333, 0.3659], ["Si", 0.0, 0.0, 0.3659], ["Si", 0.1667, 0.3333, 0.3659], ["Si", 0.3333, 0.6667, 0.3659], ["Si", 0.3333, 0.1667, 0.3659], ["Si", 0.5, 0.5, 0.3659], ["Si", 0.6667, 0.8333, 0.3659], ["Si", 0.5, 1.0, 0.3659], ["Si", 0.6667, 0.3333, 0.3659], ["Si", 0.8333, 0.6667, 0.3659], ["Si", 0.8333, 0.1667, 0.3659], ["C", 0.1667, 0.6667, 0.3526], ["C", 0.3333, 0.0, 0.3526], ["C", 0.1667, 0.1667, 0.3526], ["C", 0.3333, 0.5, 0.3526], ["C", 0.5, 0.8333, 0.3526], ["C", 0.5, 0.3333, 0.3526], ["C", 0.6667, 0.6667, 0.3526], ["C", 0.8333, 0.0, 0.3526], ["C", 0.6667, 0.1667, 0.3526], ["C", 0.8333, 0.5, 0.3526], ["C", 0.0, 0.8333, 0.3526], ["C", 0.0, 0.3333, 0.3526], ["H", 0.1667, 0.6667, 0.33], ["H", 0.3333, 0.0, 0.33], ["H", 0.1667, 0.1667, 0.33], ["H", 0.3333, 0.5, 0.33], ["H", 0.5, 0.8333, 0.33], ["H", 0.5, 0.3333, 0.33], ["H", 0.6667, 0.6667, 0.33], ["H", 0.8333, 0.0, 0.33], ["H", 0.6667, 0.1667, 0.33], ["H", 0.8333, 0.5, 0.33], ["H", 0.0, 0.8333, 0.33], ["H", 0.0, 0.3333, 0.33], ["Si", 0.9989, 0.5019, 1.0], ["Si", 0.1683, 0.833, 0.9987], ["Si", 0.0025, 0.0036, 0.9987], ["Si", 0.17, 0.3359, 0.9998], ["Si", 0.3351, 0.6708, 0.9997], ["Si", 0.3375, 0.1686, 0.0007], ["Si", 0.4972, 0.4983, 0.9989], ["Si", 0.6714, 0.8406, 0.9991], ["Si", 0.5015, 0.001, 0.0009], ["Si", 0.6666, 0.3326, 0.0022], ["Si", 0.8326, 0.6636, 0.9988], ["Si", 0.8347, 0.1678, 0.0015], ["C", 0.1674, 0.6678, 0.013], ["C", 0.3334, 0.9992, 0.0132], ["C", 0.1703, 0.1693, 0.0131], ["C", 0.3348, 0.5038, 0.013], ["C", 0.5024, 0.8352, 0.0133], ["C", 0.5013, 0.3358, 0.0141], ["C", 0.6665, 0.6682, 0.0111], ["C", 0.8361, 0.0022, 0.0139], ["C", 0.6666, 0.1661, 0.0144], ["C", 0.8327, 0.4999, 0.0141], ["C", 0.0007, 0.8324, 0.0117], ["C", 0.0023, 0.3356, 0.0128], ["Si", 0.1667, 0.667, 0.0529], ["Si", 0.3329, 0.9995, 0.0531], ["Si", 0.1671, 0.1671, 0.0528], ["Si", 0.3337, 0.5008, 0.0529], ["Si", 0.5006, 0.8336, 0.0531], ["Si", 0.5, 0.3341, 0.0534], ["Si", 0.6667, 0.667, 0.0522], ["Si", 0.8338, 0.0001, 0.0532], ["Si", 0.6664, 0.1662, 0.0537], ["Si", 0.8334, 0.5004, 0.0534], ["Si", 0.0002, 0.833, 0.0522], ["Si", 0.0007, 0.3338, 0.0529], ["C", 0.1667, 0.5, 0.0663], ["C", 0.3333, 0.8333, 0.0663], ["C", 0.1667, 1.0, 0.0663], ["C", 0.3333, 0.3333, 0.0663], ["C", 0.5, 0.6667, 0.0663], ["C", 0.5, 0.1667, 0.0663], ["C", 0.6667, 0.5, 0.0663], ["C", 0.8333, 0.8333, 0.0663], ["C", 0.6667, 1.0, 0.0663], ["C", 0.8333, 0.3333, 0.0663], ["C", 0.0, 0.6667, 0.0663], ["C", 0.0, 0.1667, 0.0663], ["Si", 0.1667, 0.5, 0.1063], ["Si", 0.3333, 0.8333, 0.1063], ["Si", 0.1667, 1.0, 0.1063], ["Si", 0.3333, 0.3333, 0.1063], ["Si", 0.5, 0.6667, 0.1063], ["Si", 0.5, 0.1667, 0.1063], ["Si", 0.6667, 0.5, 0.1063], ["Si", 0.8333, 0.8333, 0.1063], ["Si", 0.6667, 1.0, 0.1063], ["Si", 0.8333, 0.3333, 0.1063], ["Si", 0.0, 0.6667, 0.1063], ["Si", 0.0, 0.1667, 0.1063], ["C", 0.1667, 0.6667, 0.1196], ["C", 0.3333, 0.0, 0.1196], ["C", 0.1667, 0.1667, 0.1196], ["C", 0.3333, 0.5, 0.1196], ["C", 0.5, 0.8333, 0.1196], ["C", 0.5, 0.3333, 0.1196], ["C", 0.6667, 0.6667, 0.1196], ["C", 0.8333, 0.0, 0.1196], ["C", 0.6667, 0.1667, 0.1196], ["C", 0.8333, 0.5, 0.1196], ["C", 0.0, 0.8333, 0.1196], ["C", 0.0, 0.3333, 0.1196], ["Si", 0.1667, 0.6667, 0.1595], ["Si", 0.3333, 0.0, 0.1595], ["Si", 0.1667, 0.1667, 0.1595], ["Si", 0.3333, 0.5, 0.1595], ["Si", 0.5, 0.8333, 0.1595], ["Si", 0.5, 0.3333, 0.1595], ["Si", 0.6667, 0.6667, 0.1595], ["Si", 0.8333, 0.0, 0.1595], ["Si", 0.6667, 0.1667, 0.1595], ["Si", 0.8333, 0.5, 0.1595], ["Si", 0.0, 0.8333, 0.1595], ["Si", 0.0, 0.3333, 0.1595], ["C", 1.0, 0.5, 0.1727], ["C", 0.1667, 0.8333, 0.1727], ["C", 0.0, 0.0, 0.1727], ["C", 0.1667, 0.3333, 0.1727], ["C", 0.3333, 0.6667, 0.1727], ["C", 0.3333, 0.1667, 0.1727], ["C", 0.5, 0.5, 0.1727], ["C", 0.6667, 0.8333, 0.1727], ["C", 0.5, 1.0, 0.1727], ["C", 0.6667, 0.3333, 0.1727], ["C", 0.8333, 0.6667, 0.1727], ["C", 0.8333, 0.1667, 0.1727], ["Si", 1.0, 0.5, 0.2126], ["Si", 0.1667, 0.8333, 0.2126], ["Si", 0.0, 0.0, 0.2126], ["Si", 0.1667, 0.3333, 0.2126], ["Si", 0.3333, 0.6667, 0.2126], ["Si", 0.3333, 0.1667, 0.2126], ["Si", 0.5, 0.5, 0.2126], ["Si", 0.6667, 0.8333, 0.2126], ["Si", 0.5, 1.0, 0.2126], ["Si", 0.6667, 0.3333, 0.2126], ["Si", 0.8333, 0.6667, 0.2126], ["Si", 0.8333, 0.1667, 0.2126], ["C", 0.1667, 0.6667, 0.2259], ["C", 0.3333, 0.0, 0.2259], ["C", 0.1667, 0.1667, 0.2259], ["C", 0.3333, 0.5, 0.2259], ["C", 0.5, 0.8333, 0.2259], ["C", 0.5, 0.3333, 0.2259], ["C", 0.6667, 0.6667, 0.2259], ["C", 0.8333, 0.0, 0.2259], ["C", 0.6667, 0.1667, 0.2259], ["C", 0.8333, 0.5, 0.2259], ["C", 0.0, 0.8333, 0.2259], ["C", 0.0, 0.3333, 0.2259], ["H", 0.1667, 0.6667, 0.2485], ["H", 0.3333, 0.0, 0.2485], ["H", 0.1667, 0.1667, 0.2485], ["H", 0.3333, 0.5, 0.2485], ["H", 0.5, 0.8333, 0.2485], ["H", 0.5, 0.3333, 0.2485], ["H", 0.6667, 0.6667, 0.2485], ["H", 0.8333, 0.0, 0.2485], ["H", 0.6667, 0.1667, 0.2485], ["H", 0.8333, 0.5, 0.2485], ["H", 0.0, 0.8333, 0.2485], ["H", 0.0, 0.3333, 0.2485], ["O", 0.3956, 0.2765, 0.9164], ["O", 0.0705, 0.3431, 0.8151], ["O", 0.4728, 0.4755, 0.9647], ["O", 0.9288, 0.3882, 0.9189], ["O", 0.8043, 0.725, 0.8407], ["O", 0.7876, 0.2604, 0.8078], ["O", 0.3394, 0.6943, 0.9651], ["Ta", 0.2427, 0.906, 0.7923], ["Ba", 0.597, 0.4799, 0.8748], ["O", 0.5104, 0.516, 0.6141], ["Ta", 0.1325, 0.7025, 0.7332], ["O", 0.5616, 0.9421, 0.6924], ["Ta", 0.7828, 0.3073, 0.7087], ["O", 0.9198, 0.6411, 0.9109], ["O", 0.2647, 0.3368, 0.668], ["O", 0.7797, 0.9029, 0.725], ["O", 0.5651, 0.286, 0.835], ["O", 0.0062, 0.312, 0.6548], ["O", 0.1773, 0.0581, 0.6536], ["O", 0.8357, 0.7072, 0.6154], ["O", 0.1887, 0.7338, 0.7732], ["Ta", 0.4277, 0.0239, 0.6959], ["O", 0.6993, 0.7861, 0.6678], ["Ta", 0.2514, 0.4041, 0.838], ["O", 0.3629, 0.1759, 0.9666], ["O", 0.5289, 0.8632, 0.921], ["O", 0.7946, 0.3719, 0.6702], ["O", 0.8695, 0.4219, 0.7412], ["Ta", 0.7618, 0.5353, 0.7453], ["O", 0.9534, 0.7015, 0.7371], ["Ta", 0.1171, 0.2026, 0.6474], ["O", 0.8264, 0.2452, 0.8659], ["O", 0.3418, 0.141, 0.7119], ["O", 0.8194, 0.1634, 0.9671], ["O", 0.5995, 0.1725, 0.7193], ["O", 0.998, 0.4994, 0.6138], ["O", 0.2539, 0.0742, 0.7728], ["Ta", 0.847, 0.5073, 0.9381], ["O", 0.6787, 0.8542, 0.6121], ["Ta", 0.7505, 0.9633, 0.6924], ["Ta", 0.9967, 0.7609, 0.8379], ["O", 0.1699, 0.8541, 0.6125], ["O", 0.824, 0.172, 0.6127], ["O", 0.6481, 0.7479, 0.8817], ["O", 0.9862, 0.5103, 0.9661], ["O", 0.6801, 0.8705, 0.9649], ["O", 0.0803, 0.8821, 0.867], ["O", 0.9131, 0.0302, 0.6624], ["O", 0.8412, 0.1717, 0.7033], ["O", 0.1655, 0.3083, 0.6127], ["O", 0.3467, 0.1724, 0.6122], ["Ta", 0.6058, 0.239, 0.8013], ["O", 0.1231, 0.5749, 0.708], ["O", 0.6868, 0.6492, 0.7604], ["O", 0.596, 0.7386, 0.8059], ["Ta", 0.511, 0.2082, 0.938], ["O", 0.4552, 0.0425, 0.7971], ["Ba", 0.9006, 0.9817, 0.7735], ["Ta", 0.9359, 0.3677, 0.8366], ["O", 0.2858, 0.2688, 0.8514], ["O", 0.2995, 0.8784, 0.6682], ["O", 0.6465, 0.3833, 0.7746], ["O", 0.6608, 0.3933, 0.9194], ["O", 0.8227, 0.9979, 0.8304], ["O", 0.2833, 0.88, 0.7233], ["O", 0.4085, 0.5534, 0.9138], ["Ta", 0.6785, 0.8257, 0.8403], ["O", 0.1874, 0.833, 0.9636], ["O", 0.1861, 0.348, 0.9656], ["O", 0.3614, 0.0115, 0.9215], ["O", 0.8263, 0.641, 0.9643], ["O", 0.4096, 0.4034, 0.7524], ["Ta", 0.9699, 0.2759, 0.8977], ["O", 0.1021, 0.1718, 0.7401], ["O", 0.9853, 0.0084, 0.6127], ["O", 0.2797, 0.7312, 0.9036], ["Ba", 0.007, 0.9102, 0.921], ["O", 0.6838, 0.462, 0.7117], ["Ta", 0.8188, 0.856, 0.6349], ["O", 0.0408, 0.8628, 0.802], ["Ta", 0.8676, 0.3377, 0.635], ["O", 0.3261, 0.6699, 0.6137], ["O", 0.6632, 0.3245, 0.9676], ["Ba", 0.382, 0.0281, 0.8659], ["O", 0.227, 0.8355, 0.8286], ["Ta", 0.31, 0.0036, 0.6367], ["Ta", 0.2835, 0.2071, 0.743], ["O", 0.504, 0.0028, 0.9655], ["O", 0.64, 0.1465, 0.922], ["Ta", 0.4565, 0.7228, 0.8881], ["O", 0.411, 0.6746, 0.7561], ["O", 0.4673, 0.0018, 0.6136], ["O", 0.6979, 0.3405, 0.6147], ["O", 0.0043, 0.0116, 0.9655], ["Ba", 0.292, 0.6077, 0.6619], ["Ta", 0.7044, 0.0263, 0.9392], ["Ta", 0.3356, 0.8324, 0.9386], ["O", 0.3652, 0.4683, 0.8052], ["Ba", 0.5478, 0.41, 0.656], ["O", 0.3779, 0.5721, 0.8594], ["Ta", 0.4874, 0.5883, 0.7745], ["Ta", 0.3221, 0.3858, 0.9352], ["O", 0.9555, 0.5561, 0.8386], ["O", 0.0921, 0.4007, 0.8656], ["O", 0.4758, 0.1415, 0.6636], ["O", 0.5241, 0.8644, 0.8575], ["O", 0.1419, 0.29, 0.9121], ["O", 0.852, 0.0738, 0.9115]]}, "structure_after_r2scan": {"lattice_angstrom": [[9.228, 5.328, 0.0], [-9.228, 5.328, 0.0], [0.0, 0.0, 47.366]], "sites_fractional": [["Si", 0.001, 0.5013, 0.5787], ["Si", 0.1646, 0.8334, 0.5774], ["Si", 0.9989, 0.002, 0.577], ["Si", 0.1671, 0.3304, 0.5785], ["Si", 0.3316, 0.6652, 0.5803], ["Si", 0.3351, 0.1677, 0.578], ["Si", 0.4992, 0.5009, 0.5806], ["Si", 0.6632, 0.8341, 0.5765], ["Si", 0.4918, 0.9985, 0.5795], ["Si", 0.6676, 0.3328, 0.5796], ["Si", 0.8318, 0.6706, 0.5788], ["Si", 0.8278, 0.1636, 0.577], ["C", 0.165, 0.6662, 0.5657], ["C", 0.3301, 0.9996, 0.5642], ["C", 0.1669, 0.1658, 0.5649], ["C", 0.3319, 0.4987, 0.566], ["C", 0.4971, 0.8341, 0.5659], ["C", 0.5022, 0.3349, 0.5661], ["C", 0.6653, 0.6675, 0.5654], ["C", 0.8317, 0.0004, 0.5643], ["C", 0.662, 0.1648, 0.5655], ["C", 0.8335, 0.5027, 0.5667], ["C", 0.9978, 0.834, 0.5651], ["C", 0.9987, 0.3326, 0.5659], ["Si", 0.1663, 0.6662, 0.5257], ["Si", 0.333, 1.0, 0.5251], ["Si", 0.167, 0.1664, 0.5252], ["Si", 0.3332, 0.4997, 0.5261], ["Si", 0.499, 0.8334, 0.5258], ["Si", 0.5006, 0.3336, 0.526], ["Si", 0.6661, 0.6662, 0.5256], ["Si", 0.833, 0.0001, 0.5248], ["Si", 0.6649, 0.1659, 0.5256], ["Si", 0.8332, 0.5008, 0.5259], ["Si", 0.9995, 0.8333, 0.5253], ["Si", 0.0003, 0.3336, 0.5256], ["C", 0.1667, 0.5, 0.5122], ["C", 0.3333, 0.8333, 0.5122], ["C", 0.1667, 1.0, 0.5122], ["C", 0.3333, 0.3333, 0.5122], ["C", 0.5, 0.6667, 0.5122], ["C", 0.5, 0.1667, 0.5122], ["C", 0.6667, 0.5, 0.5122], ["C", 0.8333, 0.8333, 0.5122], ["C", 0.6667, 1.0, 0.5122], ["C", 0.8333, 0.3333, 0.5122], ["C", 0.0, 0.6667, 0.5122], ["C", 0.0, 0.1667, 0.5122], ["Si", 0.1667, 0.5, 0.4723], ["Si", 0.3333, 0.8333, 0.4723], ["Si", 0.1667, 1.0, 0.4723], ["Si", 0.3333, 0.3333, 0.4723], ["Si", 0.5, 0.6667, 0.4723], ["Si", 0.5, 0.1667, 0.4723], ["Si", 0.6667, 0.5, 0.4723], ["Si", 0.8333, 0.8333, 0.4723], ["Si", 0.6667, 1.0, 0.4723], ["Si", 0.8333, 0.3333, 0.4723], ["Si", 0.0, 0.6667, 0.4723], ["Si", 0.0, 0.1667, 0.4723], ["C", 0.1667, 0.6667, 0.4589], ["C", 0.3333, 0.0, 0.4589], ["C", 0.1667, 0.1667, 0.4589], ["C", 0.3333, 0.5, 0.4589], ["C", 0.5, 0.8333, 0.4589], ["C", 0.5, 0.3333, 0.4589], ["C", 0.6667, 0.6667, 0.4589], ["C", 0.8333, 0.0, 0.4589], ["C", 0.6667, 0.1667, 0.4589], ["C", 0.8333, 0.5, 0.4589], ["C", 0.0, 0.8333, 0.4589], ["C", 0.0, 0.3333, 0.4589], ["Si", 0.1667, 0.6667, 0.4191], ["Si", 0.3333, 0.0, 0.4191], ["Si", 0.1667, 0.1667, 0.4191], ["Si", 0.3333, 0.5, 0.4191], ["Si", 0.5, 0.8333, 0.4191], ["Si", 0.5, 0.3333, 0.4191], ["Si", 0.6667, 0.6667, 0.4191], ["Si", 0.8333, 0.0, 0.4191], ["Si", 0.6667, 0.1667, 0.4191], ["Si", 0.8333, 0.5, 0.4191], ["Si", 0.0, 0.8333, 0.4191], ["Si", 0.0, 0.3333, 0.4191], ["C", 1.0, 0.5, 0.4059], ["C", 0.1667, 0.8333, 0.4059], ["C", 0.0, 0.0, 0.4059], ["C", 0.1667, 0.3333, 0.4059], ["C", 0.3333, 0.6667, 0.4059], ["C", 0.3333, 0.1667, 0.4059], ["C", 0.5, 0.5, 0.4059], ["C", 0.6667, 0.8333, 0.4059], ["C", 0.5, 1.0, 0.4059], ["C", 0.6667, 0.3333, 0.4059], ["C", 0.8333, 0.6667, 0.4059], ["C", 0.8333, 0.1667, 0.4059], ["Si", 1.0, 0.5, 0.3659], ["Si", 0.1667, 0.8333, 0.3659], ["Si", 0.0, 0.0, 0.3659], ["Si", 0.1667, 0.3333, 0.3659], ["Si", 0.3333, 0.6667, 0.3659], ["Si", 0.3333, 0.1667, 0.3659], ["Si", 0.5, 0.5, 0.3659], ["Si", 0.6667, 0.8333, 0.3659], ["Si", 0.5, 1.0, 0.3659], ["Si", 0.6667, 0.3333, 0.3659], ["Si", 0.8333, 0.6667, 0.3659], ["Si", 0.8333, 0.1667, 0.3659], ["C", 0.1667, 0.6667, 0.3526], ["C", 0.3333, 0.0, 0.3526], ["C", 0.1667, 0.1667, 0.3526], ["C", 0.3333, 0.5, 0.3526], ["C", 0.5, 0.8333, 0.3526], ["C", 0.5, 0.3333, 0.3526], ["C", 0.6667, 0.6667, 0.3526], ["C", 0.8333, 0.0, 0.3526], ["C", 0.6667, 0.1667, 0.3526], ["C", 0.8333, 0.5, 0.3526], ["C", 0.0, 0.8333, 0.3526], ["C", 0.0, 0.3333, 0.3526], ["H", 0.1667, 0.6667, 0.33], ["H", 0.3333, 0.0, 0.33], ["H", 0.1667, 0.1667, 0.33], ["H", 0.3333, 0.5, 0.33], ["H", 0.5, 0.8333, 0.33], ["H", 0.5, 0.3333, 0.33], ["H", 0.6667, 0.6667, 0.33], ["H", 0.8333, 0.0, 0.33], ["H", 0.6667, 0.1667, 0.33], ["H", 0.8333, 0.5, 0.33], ["H", 0.0, 0.8333, 0.33], ["H", 0.0, 0.3333, 0.33], ["Si", 0.0002, 0.5003, 0.0007], ["Si", 0.1678, 0.8313, 0.999], ["Si", 0.0036, 0.0025, 0.9987], ["Si", 0.1698, 0.334, 1.0], ["Si", 0.3353, 0.6692, 0.0001], ["Si", 0.337, 0.1684, 0.0004], ["Si", 0.498, 0.4975, 0.9989], ["Si", 0.6715, 0.8379, 0.9993], ["Si", 0.5016, 0.9993, 0.0012], ["Si", 0.6669, 0.3309, 0.0024], ["Si", 0.8331, 0.6615, 0.9988], ["Si", 0.8342, 0.1657, 0.0016], ["C", 0.168, 0.6667, 0.0133], ["C", 0.3337, 0.9992, 0.0127], ["C", 0.1704, 0.168, 0.013], ["C", 0.3351, 0.5023, 0.0128], ["C", 0.503, 0.8338, 0.0133], ["C", 0.5016, 0.3347, 0.0138], ["C", 0.6672, 0.6665, 0.011], ["C", 0.8364, 0.0005, 0.0137], ["C", 0.6667, 0.1647, 0.0144], ["C", 0.8332, 0.4985, 0.0141], ["C", 0.0004, 0.8311, 0.0116], ["C", 0.0021, 0.3335, 0.0128], ["Si", 0.1668, 0.6668, 0.0531], ["Si", 0.3329, 0.9996, 0.053], ["Si", 0.1673, 0.1668, 0.0529], ["Si", 0.3337, 0.5005, 0.0529], ["Si", 0.5007, 0.8334, 0.0532], ["Si", 0.4999, 0.3339, 0.0534], ["Si", 0.6667, 0.6666, 0.0523], ["Si", 0.8339, 0.9998, 0.0531], ["Si", 0.6663, 0.1658, 0.0538], ["Si", 0.8333, 0.5001, 0.0535], ["Si", 1.0, 0.8326, 0.0523], ["Si", 0.0006, 0.3332, 0.053], ["C", 0.1667, 0.5, 0.0663], ["C", 0.3333, 0.8333, 0.0663], ["C", 0.1667, 1.0, 0.0663], ["C", 0.3333, 0.3333, 0.0663], ["C", 0.5, 0.6667, 0.0663], ["C", 0.5, 0.1667, 0.0663], ["C", 0.6667, 0.5, 0.0663], ["C", 0.8333, 0.8333, 0.0663], ["C", 0.6667, 1.0, 0.0663], ["C", 0.8333, 0.3333, 0.0663], ["C", 0.0, 0.6667, 0.0663], ["C", 0.0, 0.1667, 0.0663], ["Si", 0.1667, 0.5, 0.1063], ["Si", 0.3333, 0.8333, 0.1063], ["Si", 0.1667, 1.0, 0.1063], ["Si", 0.3333, 0.3333, 0.1063], ["Si", 0.5, 0.6667, 0.1063], ["Si", 0.5, 0.1667, 0.1063], ["Si", 0.6667, 0.5, 0.1063], ["Si", 0.8333, 0.8333, 0.1063], ["Si", 0.6667, 1.0, 0.1063], ["Si", 0.8333, 0.3333, 0.1063], ["Si", 0.0, 0.6667, 0.1063], ["Si", 0.0, 0.1667, 0.1063], ["C", 0.1667, 0.6667, 0.1196], ["C", 0.3333, 0.0, 0.1196], ["C", 0.1667, 0.1667, 0.1196], ["C", 0.3333, 0.5, 0.1196], ["C", 0.5, 0.8333, 0.1196], ["C", 0.5, 0.3333, 0.1196], ["C", 0.6667, 0.6667, 0.1196], ["C", 0.8333, 0.0, 0.1196], ["C", 0.6667, 0.1667, 0.1196], ["C", 0.8333, 0.5, 0.1196], ["C", 0.0, 0.8333, 0.1196], ["C", 0.0, 0.3333, 0.1196], ["Si", 0.1667, 0.6667, 0.1595], ["Si", 0.3333, 0.0, 0.1595], ["Si", 0.1667, 0.1667, 0.1595], ["Si", 0.3333, 0.5, 0.1595], ["Si", 0.5, 0.8333, 0.1595], ["Si", 0.5, 0.3333, 0.1595], ["Si", 0.6667, 0.6667, 0.1595], ["Si", 0.8333, 0.0, 0.1595], ["Si", 0.6667, 0.1667, 0.1595], ["Si", 0.8333, 0.5, 0.1595], ["Si", 0.0, 0.8333, 0.1595], ["Si", 0.0, 0.3333, 0.1595], ["C", 1.0, 0.5, 0.1727], ["C", 0.1667, 0.8333, 0.1727], ["C", 0.0, 0.0, 0.1727], ["C", 0.1667, 0.3333, 0.1727], ["C", 0.3333, 0.6667, 0.1727], ["C", 0.3333, 0.1667, 0.1727], ["C", 0.5, 0.5, 0.1727], ["C", 0.6667, 0.8333, 0.1727], ["C", 0.5, 1.0, 0.1727], ["C", 0.6667, 0.3333, 0.1727], ["C", 0.8333, 0.6667, 0.1727], ["C", 0.8333, 0.1667, 0.1727], ["Si", 1.0, 0.5, 0.2126], ["Si", 0.1667, 0.8333, 0.2126], ["Si", 0.0, 0.0, 0.2126], ["Si", 0.1667, 0.3333, 0.2126], ["Si", 0.3333, 0.6667, 0.2126], ["Si", 0.3333, 0.1667, 0.2126], ["Si", 0.5, 0.5, 0.2126], ["Si", 0.6667, 0.8333, 0.2126], ["Si", 0.5, 1.0, 0.2126], ["Si", 0.6667, 0.3333, 0.2126], ["Si", 0.8333, 0.6667, 0.2126], ["Si", 0.8333, 0.1667, 0.2126], ["C", 0.1667, 0.6667, 0.2259], ["C", 0.3333, 0.0, 0.2259], ["C", 0.1667, 0.1667, 0.2259], ["C", 0.3333, 0.5, 0.2259], ["C", 0.5, 0.8333, 0.2259], ["C", 0.5, 0.3333, 0.2259], ["C", 0.6667, 0.6667, 0.2259], ["C", 0.8333, 0.0, 0.2259], ["C", 0.6667, 0.1667, 0.2259], ["C", 0.8333, 0.5, 0.2259], ["C", 0.0, 0.8333, 0.2259], ["C", 0.0, 0.3333, 0.2259], ["H", 0.1667, 0.6667, 0.2485], ["H", 0.3333, 0.0, 0.2485], ["H", 0.1667, 0.1667, 0.2485], ["H", 0.3333, 0.5, 0.2485], ["H", 0.5, 0.8333, 0.2485], ["H", 0.5, 0.3333, 0.2485], ["H", 0.6667, 0.6667, 0.2485], ["H", 0.8333, 0.0, 0.2485], ["H", 0.6667, 0.1667, 0.2485], ["H", 0.8333, 0.5, 0.2485], ["H", 0.0, 0.8333, 0.2485], ["H", 0.0, 0.3333, 0.2485], ["O", 0.4029, 0.2707, 0.9146], ["O", 0.0803, 0.3789, 0.8151], ["O", 0.4765, 0.4766, 0.9642], ["O", 0.9345, 0.3786, 0.9202], ["O", 0.7693, 0.7003, 0.8374], ["O", 0.7822, 0.2588, 0.8139], ["O", 0.34, 0.6916, 0.9655], ["Ta", 0.2325, 0.8928, 0.7993], ["Ba", 0.6159, 0.4883, 0.8776], ["O", 0.5098, 0.506, 0.6141], ["Ta", 0.1695, 0.6396, 0.741], ["O", 0.5467, 0.9089, 0.6896], ["Ta", 0.7651, 0.2743, 0.7099], ["O", 0.9169, 0.6247, 0.9108], ["O", 0.255, 0.3159, 0.6674], ["O", 0.7505, 0.8602, 0.724], ["O", 0.5487, 0.2822, 0.8407], ["O", 0.9961, 0.2941, 0.6547], ["O", 0.1622, 0.037, 0.6531], ["O", 0.8367, 0.6976, 0.6144], ["O", 0.2139, 0.7375, 0.7811], ["Ta", 0.4053, 0.9785, 0.6951], ["O", 0.6997, 0.7622, 0.6667], ["Ta", 0.2452, 0.391, 0.8376], ["O", 0.3603, 0.1824, 0.9656], ["O", 0.524, 0.8527, 0.9202], ["O", 0.7769, 0.3383, 0.6704], ["O", 0.8186, 0.3414, 0.7475], ["Ta", 0.7679, 0.4972, 0.7504], ["O", 0.9704, 0.632, 0.7499], ["Ta", 0.106, 0.1863, 0.6462], ["O", 0.8392, 0.2322, 0.8676], ["O", 0.298, 0.0632, 0.7149], ["O", 0.8164, 0.1579, 0.967], ["O", 0.5768, 0.1395, 0.7167], ["O", 0.9927, 0.4866, 0.6146], ["O", 0.2548, 0.0564, 0.7763], ["Ta", 0.8495, 0.4962, 0.9392], ["O", 0.6791, 0.8468, 0.6119], ["Ta", 0.7358, 0.9325, 0.6914], ["Ta", 0.9702, 0.7518, 0.8406], ["O", 0.1634, 0.8426, 0.612], ["O", 0.8176, 0.1605, 0.6121], ["O", 0.6391, 0.7476, 0.8812], ["O", 0.9908, 0.5072, 0.9667], ["O", 0.6797, 0.8621, 0.9646], ["O", 0.0222, 0.8762, 0.8696], ["O", 0.9027, 0.0133, 0.6621], ["O", 0.822, 0.1368, 0.7033], ["O", 0.1609, 0.3043, 0.6129], ["O", 0.3378, 0.1636, 0.6126], ["Ta", 0.5934, 0.2235, 0.8086], ["O", 0.0883, 0.5081, 0.7135], ["O", 0.6532, 0.594, 0.7599], ["O", 0.5509, 0.6975, 0.8006], ["Ta", 0.5119, 0.2017, 0.9379], ["O", 0.442, 0.0265, 0.8071], ["Ba", 0.8522, 0.9167, 0.773], ["Ta", 0.939, 0.3738, 0.8398], ["O", 0.23, 0.2252, 0.8489], ["O", 0.2766, 0.8502, 0.6666], ["O", 0.6236, 0.3521, 0.7797], ["O", 0.6653, 0.3837, 0.9198], ["O", 0.7604, 0.9559, 0.8252], ["O", 0.2858, 0.808, 0.7225], ["O", 0.3946, 0.5349, 0.9133], ["Ta", 0.6287, 0.7827, 0.8369], ["O", 0.1846, 0.8281, 0.9638], ["O", 0.1854, 0.3438, 0.9655], ["O", 0.3621, 0.0064, 0.922], ["O", 0.8269, 0.6369, 0.9639], ["O", 0.3783, 0.3603, 0.7485], ["Ta", 0.9754, 0.265, 0.8992], ["O", 0.0701, 0.1074, 0.742], ["O", 0.9829, 0.0028, 0.6122], ["O", 0.2696, 0.7154, 0.9056], ["Ba", 0.9337, 0.8664, 0.9241], ["O", 0.7133, 0.4504, 0.7139], ["Ta", 0.8174, 0.843, 0.6339], ["O", 0.0231, 0.845, 0.804], ["Ta", 0.8555, 0.3209, 0.6348], ["O", 0.3274, 0.6661, 0.6136], ["O", 0.6652, 0.3209, 0.9676], ["Ba", 0.3179, 0.0508, 0.8702], ["O", 0.1928, 0.8251, 0.8368], ["Ta", 0.3006, 0.992, 0.6361], ["Ta", 0.2552, 0.1556, 0.7435], ["O", 0.5043, 0.9998, 0.9653], ["O", 0.638, 0.1391, 0.9217], ["Ta", 0.4445, 0.7083, 0.8894], ["O", 0.3288, 0.5958, 0.7542], ["O", 0.4633, 0.9991, 0.6135], ["O", 0.6943, 0.333, 0.6143], ["O", 0.0092, 0.0116, 0.9654], ["Ba", 0.2438, 0.5723, 0.6589], ["Ta", 0.6982, 0.0197, 0.9399], ["Ta", 0.329, 0.8249, 0.9393], ["O", 0.3517, 0.421, 0.8026], ["Ba", 0.5422, 0.3954, 0.6555], ["O", 0.3986, 0.545, 0.8574], ["Ta", 0.4511, 0.5376, 0.7713], ["Ta", 0.3219, 0.3705, 0.9364], ["O", 0.9317, 0.5481, 0.844], ["O", 0.1012, 0.4002, 0.8671], ["O", 0.4533, 0.115, 0.6656], ["O", 0.4763, 0.8143, 0.8548], ["O", 0.1443, 0.2681, 0.9123], ["O", 0.8459, 0.0646, 0.9126]]}, "definitions": "The barrier for holes is the channel's valence edge less the insulator's, and that for electrons is the insulator's conduction edge less the channel's. By our own rule, the glass's valence edge passes over one filled level for every 20 anions, which in oxides usually puts it 0.2 to 0.7 eV under the highest, and with nitrogen can put it further. Its conduction edge passes over up to as many empty levels that are spread over fewer than ten atoms.", "run_times": ["r²SCAN and HSE06 on the channel's crystal (8 atoms): 8 s on 16 vCPUs (Intel Xeon).", "melt, quench and vibrations of the glass with PET-MAD, 6 runs (96 atoms): 2,279 to 2,693 s each on 4 vCPUs (AMD EPYC).", "r²SCAN relaxation of the glass in the DFT code, 6 runs (96 atoms): 522 to 779 s each on 16 vCPUs (AMD EPYC, Intel Xeon).", "levels of the glass in the DFT code, once with HSE06 and twice with dielectric-dependent PBE0, 6 runs (96 atoms): 203 to 395 s each on 16 vCPUs (AMD EPYC).", "melt and quench of the insulator on the channel with PET-MAD, 10 runs (276 atoms): 1,232 to 2,507 s each on 16 vCPUs (AMD EPYC).", "r²SCAN relaxation of the stack in the DFT code, 10 runs (372 atoms): 193 to 545 s each on 16 vCPUs (AMD EPYC, Intel Xeon)."]}